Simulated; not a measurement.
{"material": "amorphous SiO₂/largely crystalline HfO₂ with an oxide layer of 75% Zr and 25% Nb", "family": "dipole layers between amorphous silica and largely crystalline hafnia", "design": {"dopant": "Nb", "codopant": "Zr", "share": 75}, "added_cations_1e14_per_cm2": {"Nb": 1.81, "Zr": 5.44}, "method": "Learned potentials made this structure. NEP89 quenched the two films, and PET-MAD relaxed them, and then, with every mass set to 25 u, melted the middle of the stack at 5000 K, held it at 3200 K for 4.5 ps, cooled it to 1400 K in 9 ps and then to 100 K, and relaxed it. r²SCAN at 500 eV (PAW, Γ point, dipole correction) then relaxed it for up to 12 steps, towards 0.12 eV/Å. Atoms tagged 0 stayed where the potentials put them, and those tagged 2 moved as one body. The undoped stacks' and crystalline oxides' values were calculated beforehand in the DFT code, with the same PAW files. A threshold shift is the vacuum step of a blank, which is the same stack with a layer of HfO₂, less this stack's.", "check_against_measurements": "This method missed its check: for six elements, differences between mean shifts were 0.32 V off, where 0.25 was allowed and predicting no change gives 0.44. That supports a large change's direction, and not its size. The other quantities are unchecked. No measured shift was compared for Nb. No measured shift was compared for Zr.", "limits": "There is no silicon channel, gate metal or fixed charge, and the layer was put at the interface by hand. The potentials have no explicit long-range electrostatics. PET-MAD's energies favour large dipoles more than r²SCAN's do, so it probably exaggerates differences between layers. The slab's free faces can set its gap. The melt's height is fixed by an assumed volume for each oxide, which the added thickness mostly repeats.", "note": "This is one small glass. Its step scatters from glass to glass by 0.6 to 1.2 V, depending on the layer, so only the mean of many is a prediction. A state's shares are as the DFT code divides it among the atoms, and another division would give other shares.", "zero_of_the_shifts": "The blank only adds HfO₂ to HfO₂, which should shift nothing, yet its vacuum step lies 0.26 ± 0.05 V from that of the stack with no layer, for an unknown cause. So the zero of these shifts is unsure by about that much, and those from the blank were mostly more negative than the measured ones. This layer's mean shift is negative from the blank and positive from the stack with no layer, so the calculation doesn't show which way it moves a threshold.", "threshold_shift_of_all_cells_V": {"mean": -0.087, "standard_error": 0.065, "cells": 128, "mean_from_the_stack_with_no_layer": 0.178}, "r2SCAN": {"vacuum_step_hafnia_less_silica_eV": -1.386, "slab_gap_eV": 3.63, "highest_filled_state_shares": {"O": 0.94, "Si": 0.0, "Hf": 0.05, "Zr": 0.0, "Nb": 0.0}, "lowest_empty_state_shares": {"O": 0.35, "Si": 0.01, "Hf": 0.07, "Zr": 0.02, "Nb": 0.55}, "threshold_shift_V": -0.52, "largest_force_left_eV_per_angstrom": 0.063, "dopants": {"Nb": {"effective_coordination_number": 4.04, "oxygen_bond_angstrom": 1.901, "share_of_its_oxygens_on_Si": 0.4, "share_of_its_oxygens_on_Hf": 0.3}, "Zr": {"effective_coordination_number": 5.39, "oxygen_bond_angstrom": 2.088, "share_of_its_oxygens_on_Si": 0.29, "share_of_its_oxygens_on_Hf": 0.68}}, "Si_O_Si_bridges": 41, "oxygens_on_one_Si": 14, "O_O_bonds": 0}, "structure_from_the_learned_potentials": {"cell_angstrom": [10.5, 10.5, 29.0], "elements": "O O O O O Si O Si O O O O Si O Si O Si O Si O O O O Si O Si Si Si O Si O O O Si O Si Si O Si Si O O Si O O Si O Si O O O O O O O Si Si O O O O Si O O O O O O Si O O Si O Hf O O O O Hf Hf O O Hf O O Hf O O Hf O Hf O O O O O Hf O Hf O O O O O O O Hf O O O Hf Hf Hf O O Hf O Hf Hf O O O Hf Hf Hf O O O O O O Hf Hf Hf O O Hf O O O O O O Hf O Zr Zr Zr O O Zr O Zr Nb O O O Nb O O O O O O Zr O O O O", "tags": "0001011101010110011000000001011011100000001011011100110001011111101111011222212112112211212122221211222212212112211212122211112221121112111112121111111111111111111111111", "positions_angstrom": [[1.98, 3.914, 7.777], [7.871, 2.614, 7.895], [5.545, 5.747, 6.399], [3.369, 8.283, 12.462], [4.013, 0.08, 5.819], [2.305, 2.488, 11.068], [5.438, 4.927, 10.532], [0.718, 4.919, 11.478], [9.98, 6.447, 5.017], [9.049, 2.753, 13.097], [4.756, 4.007, 8.167], [5.35, 2.252, 10.372], [0.583, 4.335, 8.507], [7.014, 9.75, 9.522], [4.063, 9.02, 11.208], [0.914, 9.46, 8.757], [7.845, 2.907, 6.28], [1.226, 3.41, 11.848], [2.005, 0.039, 9.34], [8.814, 4.104, 5.759], [8.344, 1.584, 5.445], [6.611, 7.559, 8.076], [1.002, 4.284, 5.364], [5.262, 9.753, 6.435], [1.362, 9.98, 6.243], [8.335, 0.04, 5.967], [10.143, 5.045, 5.858], [8.605, 2.221, 14.557], [5.351, 8.254, 5.812], [3.162, 2.166, 15.371], [8.179, 0.681, 14.44], [2.798, 0.661, 8.071], [9.64, 5.013, 11.89], [8.391, 9.924, 10.335], [5.041, 10.25, 11.761], [9.176, 7.733, 5.656], [5.084, 4.227, 6.597], [10.095, 8.07, 6.952], [2.203, 3.553, 6.189], [0.196, 9.522, 7.308], [6.27, 3.27, 6.029], [4.989, 9.603, 8.022], [4.942, 1.446, 11.749], [9.394, 0.018, 7.222], [9.012, 0.818, 9.766], [4.725, 3.685, 9.763], [2.123, 1.965, 5.884], [6.226, 5.496, 11.845], [8.015, 9.951, 11.948], [3.382, 1.772, 12.052], [6.756, 10.362, 6.306], [8.835, 9.25, 5.038], [7.253, 6.705, 11.564], [4.54, 1.514, 16.078], [10.26, 2.956, 8.68], [2.582, 0.539, 6.471], [6.294, 7.138, 6.529], [2.945, 9.678, 10.292], [7.734, 7.048, 5.848], [5.145, 5.737, 13.05], [8.376, 3.185, 10.473], [8.559, 3.78, 11.96], [7.135, 4.302, 12.455], [2.972, 6.337, 14.708], [1.535, 1.324, 10.231], [10.331, 5.324, 7.46], [3.16, 3.535, 10.168], [0.807, 5.122, 9.879], [8.853, 2.331, 9.182], [2.174, 1.012, 14.768], [3.7, 4.014, 5.781], [5.922, 8.706, 9.0], [5.923, 10.242, 19.472], [1.81, 7.397, 22.455], [5.307, 0.714, 23.983], [0.059, 1.027, 22.156], [5.306, 3.521, 23.92], [0.939, 0.0, 17.202], [8.81, 2.147, 22.45], [2.038, 1.155, 18.564], [10.021, 7.106, 13.799], [1.807, 0.714, 23.978], [0.467, 10.448, 15.431], [9.282, 9.046, 15.752], [5.311, 8.774, 23.929], [5.31, 7.398, 22.459], [7.396, 8.283, 13.753], [8.586, 10.033, 19.545], [3.56, 10.062, 23.554], [8.518, 6.618, 16.57], [0.061, 10.064, 23.552], [9.994, 2.102, 15.446], [3.559, 1.028, 22.162], [8.81, 5.961, 23.98], [5.305, 5.96, 23.982], [7.063, 8.806, 21.977], [0.403, 3.569, 16.567], [0.059, 6.28, 22.16], [3.306, 8.643, 19.743], [5.199, 7.778, 20.324], [1.808, 5.96, 23.976], [3.559, 6.281, 22.16], [1.806, 3.521, 23.915], [7.059, 6.282, 22.167], [7.039, 6.334, 18.966], [3.553, 3.55, 21.965], [0.057, 4.81, 23.545], [2.226, 2.818, 16.544], [0.059, 8.801, 21.974], [4.928, 4.618, 16.71], [9.052, 6.258, 18.598], [3.555, 4.811, 23.546], [5.308, 2.146, 22.453], [1.615, 10.117, 19.833], [6.409, 8.435, 17.681], [7.061, 10.064, 23.558], [5.757, 2.439, 20.351], [1.808, 2.146, 22.447], [7.265, 1.294, 19.446], [1.812, 8.772, 23.924], [8.808, 3.522, 23.919], [0.054, 3.552, 21.962], [3.383, 3.746, 19.87], [7.017, 8.56, 19.785], [10.479, 8.945, 19.773], [8.876, 7.601, 20.298], [7.057, 3.555, 21.967], [7.059, 1.032, 22.169], [8.811, 8.773, 23.932], [8.778, 2.268, 20.355], [0.539, 5.337, 15.727], [7.057, 4.811, 23.551], [6.863, 4.352, 20.053], [10.382, 7.222, 15.807], [1.792, 2.277, 20.372], [8.814, 0.715, 23.98], [7.316, 8.086, 15.753], [3.532, 10.084, 18.201], [4.965, 4.994, 19.504], [0.57, 8.895, 12.313], [1.686, 7.657, 20.341], [3.568, 8.804, 21.973], [3.695, 2.322, 18.592], [8.81, 7.4, 22.46], [6.781, 1.094, 17.455], [6.059, 2.91, 16.686], [8.778, 7.835, 12.261], [6.689, 10.305, 13.524], [9.967, 4.614, 18.007], [8.84, 4.919, 20.179], [0.019, 3.602, 19.811], [3.626, 7.377, 18.198], [5.232, 6.402, 17.873], [1.6, 7.769, 13.174], [0.328, 2.305, 18.272], [9.212, 8.541, 10.382], [5.676, 6.726, 15.741], [4.424, 5.381, 14.768], [3.789, 3.488, 14.571], [1.335, 8.578, 14.995], [5.947, 1.637, 12.976], [5.968, 9.687, 15.395], [1.729, 4.698, 19.528], [5.025, 8.131, 10.243], [5.298, 10.245, 17.308], [7.136, 3.369, 18.354], [1.519, 6.1, 12.205], [7.473, 3.105, 15.32], [10.41, 7.719, 18.126]]}, "structure_after_r2SCAN": {"cell_angstrom": [10.5, 10.5, 29.0], "elements": "O O O O O Si O Si O O O O Si O Si O Si O Si O O O O Si O Si Si Si O Si O O O Si O Si Si O Si Si O O Si O O Si O Si O O O O O O O Si Si O O O O Si O O O O O O Si O O Si O Hf O O O O Hf Hf O O Hf O O Hf O O Hf O Hf O O O O O Hf O Hf O O O O O O O Hf O O O Hf Hf Hf O O Hf O Hf Hf O O O Hf Hf Hf O O O O O O Hf Hf Hf O O Hf O O O O O O Hf O Zr Zr Zr O O Zr O Zr Nb O O O Nb O O O O O O Zr O O O O", "tags": "0001011101010110011000000001011011100000001011011100110001011111101111011222212112112211212122221211222212212112211212122211112221121112111112121111111111111111111111111", "positions_angstrom": [[1.98, 3.914, 7.777], [7.871, 2.614, 7.895], [5.545, 5.747, 6.399], [3.422, 8.361, 12.455], [4.013, 0.08, 5.819], [2.301, 2.528, 11.064], [5.428, 4.994, 10.487], [0.736, 4.981, 11.466], [9.98, 6.447, 5.017], [9.042, 2.831, 13.002], [4.756, 4.007, 8.167], [5.357, 2.311, 10.354], [0.583, 4.335, 8.507], [7.048, 9.771, 9.476], [4.097, 9.082, 11.19], [0.914, 9.46, 8.757], [7.845, 2.907, 6.28], [1.233, 3.468, 11.849], [1.997, 0.055, 9.343], [8.814, 4.104, 5.759], [8.344, 1.584, 5.445], [6.611, 7.559, 8.076], [1.002, 4.284, 5.364], [5.262, 9.753, 6.435], [1.362, 9.98, 6.243], [8.335, 0.04, 5.967], [10.143, 5.045, 5.858], [8.619, 2.322, 14.473], [5.351, 8.254, 5.812], [3.183, 2.316, 15.23], [8.211, 0.778, 14.357], [2.798, 0.661, 8.071], [9.649, 5.103, 11.858], [8.419, 9.966, 10.293], [5.074, 10.328, 11.711], [9.176, 7.733, 5.656], [5.084, 4.227, 6.597], [10.095, 8.07, 6.952], [2.203, 3.553, 6.189], [0.196, 9.522, 7.308], [6.27, 3.27, 6.029], [4.989, 9.603, 8.022], [4.948, 1.517, 11.729], [9.394, 0.018, 7.222], [9.015, 0.876, 9.764], [4.717, 3.731, 9.758], [2.123, 1.965, 5.884], [6.227, 5.606, 11.769], [8.059, 9.998, 11.899], [3.389, 1.82, 12.042], [6.756, 10.362, 6.306], [8.835, 9.25, 5.038], [7.265, 6.798, 11.459], [4.543, 1.645, 15.952], [10.26, 2.956, 8.68], [2.582, 0.539, 6.471], [6.294, 7.138, 6.529], [2.97, 9.715, 10.275], [7.734, 7.048, 5.848], [5.154, 5.909, 12.956], [8.354, 3.283, 10.424], [8.547, 3.887, 11.902], [7.135, 4.425, 12.409], [3.002, 6.503, 14.644], [1.538, 1.353, 10.23], [10.331, 5.324, 7.46], [3.156, 3.579, 10.169], [0.817, 5.143, 9.862], [8.845, 2.376, 9.179], [2.192, 1.16, 14.638], [3.7, 4.014, 5.781], [5.944, 8.721, 8.992], [5.919, 10.383, 19.353], [1.812, 7.55, 22.328], [5.31, 0.866, 23.856], [0.062, 1.18, 22.029], [5.309, 3.674, 23.794], [0.941, 0.154, 17.077], [8.813, 2.299, 22.323], [2.052, 1.298, 18.438], [10.065, 7.235, 13.734], [1.81, 0.867, 23.851], [0.478, 10.602, 15.306], [9.306, 9.185, 15.654], [5.314, 8.927, 23.802], [5.313, 7.551, 22.332], [7.423, 8.357, 13.677], [8.579, 10.184, 19.421], [3.563, 10.215, 23.427], [8.563, 6.756, 16.472], [0.064, 10.217, 23.425], [10.024, 2.238, 15.332], [3.562, 1.181, 22.036], [8.812, 6.114, 23.853], [5.307, 6.113, 23.855], [7.066, 8.959, 21.85], [0.425, 3.72, 16.444], [0.062, 6.433, 22.034], [3.308, 8.79, 19.613], [5.208, 7.912, 20.192], [1.81, 6.113, 23.849], [3.562, 6.434, 22.033], [1.808, 3.674, 23.788], [7.061, 6.434, 22.04], [7.059, 6.462, 18.845], [3.555, 3.703, 21.838], [0.059, 4.963, 23.418], [2.246, 2.993, 16.386], [0.062, 8.954, 21.847], [4.937, 4.763, 16.611], [9.069, 6.393, 18.486], [3.558, 4.964, 23.42], [5.311, 2.299, 22.326], [1.616, 10.265, 19.71], [6.422, 8.572, 17.579], [7.063, 10.217, 23.432], [5.746, 2.583, 20.229], [1.811, 2.298, 22.32], [7.252, 1.44, 19.324], [1.815, 8.925, 23.797], [8.81, 3.675, 23.792], [0.057, 3.705, 21.835], [3.397, 3.879, 19.742], [7.022, 8.711, 19.663], [10.487, 9.093, 19.651], [8.891, 7.752, 20.169], [7.06, 3.708, 21.84], [7.062, 1.184, 22.042], [8.814, 8.926, 23.805], [8.767, 2.425, 20.223], [0.59, 5.503, 15.654], [7.06, 4.964, 23.424], [6.887, 4.495, 19.928], [10.443, 7.38, 15.76], [1.806, 2.416, 20.245], [8.817, 0.868, 23.853], [7.354, 8.202, 15.669], [3.535, 10.23, 18.08], [4.976, 5.135, 19.403], [0.671, 9.007, 12.211], [1.695, 7.812, 20.212], [3.57, 8.957, 21.846], [3.696, 2.474, 18.442], [8.813, 7.553, 22.333], [6.75, 1.235, 17.338], [6.048, 3.053, 16.565], [8.804, 7.875, 12.194], [6.721, 10.387, 13.441], [9.959, 4.739, 17.891], [8.859, 5.067, 20.071], [0.032, 3.744, 19.683], [3.635, 7.537, 18.066], [5.238, 6.542, 17.784], [1.634, 7.867, 13.117], [0.363, 2.461, 18.134], [9.255, 8.593, 10.334], [5.719, 6.849, 15.653], [4.451, 5.542, 14.675], [3.842, 3.636, 14.446], [1.37, 8.732, 14.915], [5.956, 1.721, 12.951], [5.996, 9.797, 15.292], [1.746, 4.84, 19.414], [5.058, 8.171, 10.249], [5.294, 10.374, 17.177], [7.128, 3.504, 18.233], [1.54, 6.176, 12.161], [7.51, 3.229, 15.234], [10.445, 7.848, 18.009]]}, "run_times": ["melt and quench of 2 cells with the learned potential PET-MAD, 64 runs (169 atoms): 2,537 to 5,374 s each on 4 vCPUs (AMD EPYC, Intel Xeon).", "r²SCAN relaxation, 128 runs (169 atoms): 93 to 1,081 s each on 16 vCPUs (AMD EPYC, Intel Xeon).", "HSE06 single point, 4 runs (169 atoms): 486 to 819 s each on 16 vCPUs (AMD EPYC, Intel Xeon)."]}